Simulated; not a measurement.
{"formula": "Cu2Au6In", "space_group": "C2/m", "property": "plasma frequency and Fermi velocity", "method": {"name": "r²SCAN", "program": "The DFT code and BoltzTraP2 26.3.1", "known_error": "In our tests on 28 metals, its plasma frequencies missed the measured ones by 13% in the median and were mostly too high, most of all in the magnets Fe and FeSn, at 1.7 and 2.6 times the measured."}, "notes": ["BoltzTraP2 interpolated the bands from 8195 irreducible k-points. The sums over the Fermi surface are at 300 K, without spin–orbit coupling. The plasma frequency is Drude's, unscreened. All electrons are taken to have one mean free path λ, which isn't calculated. Correlations that make electrons heavier are left out."], "structure": {"cell": {"a": 9.077, "b": 3.953, "c": 8.728, "beta": 106.28}, "sites": [["Cu", "4i", 0.3199, 0, 0.7593], ["Au", "4i", 0.0056, 0, 0.3227], ["Au", "4i", 0.3275, 0, 0.1128], ["Au", "4i", 0.3354, 0, 0.4457], ["In", "2a", 0, 0, 0]], "relaxed_in": "r²SCAN", "starting_structure": "a calculated one from the Alexandria database"}, "values": {"plasma_frequency_eV": 7.34, "rms_fermi_velocity_1e5_m_per_s": 11.6, "resistivity_times_mean_free_path_1e-16_ohm_m2": 10.9, "lowest_plasma_frequency_eV": 6.77, "highest_plasma_frequency_eV": 8.05, "resistivity_times_mean_free_path_along_best_axis_1e-16_ohm_m2": 9.08, "resistivity_times_mean_free_path_along_worst_axis_1e-16_ohm_m2": 12.7}, "ground_state": {"method": "r²SCAN", "program": "dft", "energy_above_hull_meV_per_atom": 33, "magnetic_order": "none"}, "notes_on_the_results": {"notes": ["The plasma frequency is 8.05 eV at 11° from a, 7.13 along b and 6.77 at 11° from the normal to the ab plane, with a root mean square of 7.34. On their own k-mesh, these sums have 0.25 states per eV and atom at the Fermi level.", "The resistivity times λ is 9.08 × 10⁻¹⁶ Ω m² at 11° from a, 11.5 along b and 12.7 at 11° from the normal to the ab plane, with a harmonic mean of 10.9."]}, "run_times": {"this_property": ["r²SCAN single point with band energies, 19 runs (9 atoms, 300 k-points): from 11 s (bands at 163 k-points) to 45 s (bands at 1,024 k-points) on 16 vCPUs (Intel Xeon), summing to 9.8 min.", "BoltzTraP2, band interpolation and Boltzmann transport, 4 runs (9 atoms, 5 bands): from 9 s (390 irreducible k-points) to 51 s (2,896 irreducible k-points) on 4 vCPUs (AMD EPYC), summing to 82 s.", "BoltzTraP2, band interpolation and Boltzmann transport (9 atoms, 5 bands, 8,195 irreducible k-points): 3.0 min on 32 vCPUs (AMD EPYC).", "Together these used 4.3 vCPU-hours."]}}